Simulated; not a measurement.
{"film": "amorphous In₂O₃", "defect": "one added O", "series": "Added O atoms in amorphous In₂O₃, from site to site", "method": "Plane-wave PAW DFT in our DFT code, at the one k-point (¼, ¼, ¼) and at the film's own fixed lattice. r²SCAN found the structures, with the middle of a smooth cutoff at 330 eV in the searches and then at 540 eV. HSE06, DD-PBE0 and HISS are single points at those structures, at 510 eV. DD-PBE0 has 1/ε∞ = 0.243 of exact exchange, by the film's calculated ε∞, and HISS is a double range-separated hybrid. An even number of electrons was relaxed without spin, and then tested for a lower magnetic state in r²SCAN, but in the hybrids only at a peroxide's saddles with a narrow gap. \"HSE06, relaxed\" is no single point, but has each structure converged again in HSE06. At each charge DFT relaxed starting structures about the site. Where a first round of those gave a form of the wanted sort, with an even number of electrons, a learned potential proposed more. The lowest form of that sort was taken, which needn't be the lowest in the cell. Where hops were searched, it then settled, step by step, into any lower minimum that it reaches with its charge kept, either over less than 0.2 eV or, if that minimum is no hop away, by a way no higher than its lowest hop. The film wasn't annealed about it. At −2 the added O is an oxide ion like the rest, and is taken to be the one that is left over when all O are matched to the perfect film's sites by the least movement. At 0 two O are bonded, as a peroxide. The first starts lay within about 3.5 Å of the chosen O, and were followed wherever they relaxed to. The charge −1, which has one hole within 4.2 Å of the added O, was searched from their forms. A single hole counts as trapped if two atoms have at least 0.45 of its spin in r²SCAN, by Hirshfeld's moments. r²SCAN tends to spread a hole, and to distort the film too little about it. It may find none where a hybrid would, and the hybrids' single points may bind one too weakly. That, or a missed form, would make the correlation energy U too low. So a hole was also relaxed in HSE06 directly, with the metals pushed back from one O near the defect, and the spin set there. It began from r²SCAN's lowest minimum, or from the form with no hole, and r²SCAN's starts may include its result. In \"HSE06, relaxed\", levels and comparisons between sites take the lower of the two forms, unless that hole went over 4.2 Å away. Where it's over 0.1 eV the lower, those comparisons leave out the other methods' values that involve this charge, as a film's means always do. They leave out those values in every method where HSE06's hole didn't stay at the defect, and r²SCAN's lies over 0.2 eV above one that spread or went elsewhere. A formation energy has the Fermi level at the same method's conduction edge, counts O from ½O₂ at rest, and has Kumagai and Oba's correction for a charge's images. A level (q/q′) is the Fermi level at which those charges' lowest forms tie. Unless they say otherwise, levels are counted from the same method's conduction edge in the perfect cell, with its atoms at rest, so a positive one is in the band. The valence edge is that cell's highest filled level, and a level under it means that the holes would rather be in the band. Two charges' forms may lie at different places, and what is calculated from both then includes the energy of that move. The edges are from a 2×2×2 mesh through Γ. Electrons that spread over more than a quarter of the atoms are the band's, and give no value. Atoms' charges and spins, lengths and harmonic wavenumbers are r²SCAN's, the last with all but the defect's own atoms held. A free energy adds the ideal gases, those atoms' modes and an O₂'s spin states, less the chosen O's three modes for each O of the film that those atoms include or replace, and no other change in the film's vibrations or edges. To see whether the glass itself had relaxed, each of r²SCAN's forms was undone and relaxed, which can miss a gain. A form one hop away wasn't, and may include one. It's the end of a hop that was recorded, and others may end lower. In, Ga and Zn count as bonded to O, F or N within 2.65, 2.35 and 2.5 Å, and to Cl within 0.35 more. Two anions are bonded within 2.1 Å, or 2.3 with Cl. A metal's count of O leaves out an added O₂. Its bond to O is broken or made if it passes that length by 0.15 Å on both sides. Coordinates are in Å from the middle of the defect's anions, or from the O that has most of a lone hole, as are a form's distances to the chosen site and to other forms. The film's change leaves out any atom that is added or taken out, with its bonds.", "film's_making": "The film is modelled by 7 cubic, periodic and stoichiometric cells of 180 atoms, with no surface and no hydrogen of their own. A learned potential cooled each from a melt, at 30 K/ps from 1,900 to 700 K, at no pressure. Most compositions were cooled more slowly, but those like this one then tend to crystallise. 5 more of this film's cells were dropped for beginning to crystallise. r²SCAN relaxed the cells to zero pressure, though a cube keeps a shear stress of about 1 GPa, and aged them: it put a vacancy (neutral, and +2) or a proton at each O, or a hydride beside each metal atom, relaxed, undid that and relaxed again, and kept any form that was over 0.04 eV lower with no O–O or metal–metal bond. A wider search can still find lower ones. A sputtered or ALD film isn't made so, and its structure may differ.", "known_errors": "At 30 sites of ten such defects in three compositions, r²SCAN's search was repeated with up to twice the starts and other random shakes. Of their 55 forms, 51 kept their energy within 0.05 eV. The other four differed by 0.3 to 0.5 eV (20 to 35% of r²SCAN's mean gap), two each way, so a search can miss a lower form. In cells four times as large, relaxed again in r²SCAN at the lower cutoff and with no new search, 55 formation energies moved by 0.13 eV, and 39 levels by 0.12 (root mean squares; both about 9% of that gap). Those of charged added O, of two holes and of two trapped electrons moved by up to 0.5. At the same structures, 16 r²SCAN levels differed in VASP by 0.04 eV, and 47 formation energies by 0.08 (root mean squares; 3 and 6% of that gap). From each method's conduction edge, 27 two-electron levels of added O, and of N, F or Cl in an O's place, lay on average 0.60 eV higher in r²SCAN than in the RPA with G₀W₀'s edge, and 0.42 higher in HSE06 (20 and 14% of G₀W₀'s gap). DD-PBE0's and HISS's differed from the RPA's by 2 and 4% of it (root mean squares).", "lab_check": "No energy or level of this defect in an amorphous film was compared with a measurement, so those and their trends with composition are unchecked. We found no sound measured energy of a peroxide of In, Ga or Zn. In crystals, the enthalpies of making Li₂O₂, SrO₂ and BaO₂ from their metals' oxides and O₂ were compared with measured ones, at 298 K and with r²SCAN's harmonic modes. HSE06's were too high by 0.29 eV for each added O (a root mean square; 49% of their size), which misses our bar of 0.2 eV, DD-PBE0's by 49%, HISS's by 41% and r²SCAN's by 27%. HSE06's changes between metals were off by 17% of the measured changes, within our bar of 50%. HSE06's gap of amorphous InGaZnO₄ is 21% under measured ones, and DD-PBE0's and HISS's are 8 to 9% over.", "cell": {"atoms": "In72 O108", "side_Å": 13.46, "film's_density_g/cm³": 6.77}, "site": "cell 3, site 153, an O that was chosen at random, apart from its cell's others", "cell's_gap_eV": {"r²SCAN": 0.95, "HSE06": 1.92, "DD-PBE0": 2.54, "HISS": 2.86, "HSE06, relaxed": 2.01}, "calculated_static_permittivity_in_the_correction": 15.9, "charges": [{"charge": "0", "starting_structures": "51", "it_is": "a peroxide ion", "bonds": ["O–O at 1.484 Å"], "its_anions": [{"atom": "O", "its_metals_(and_how_many_O_each_has)": "In at 2.15 Å (5 O), In at 2.40 Å (6 O)", "Bader_charge_e": -0.67}, {"atom": "O", "its_metals_(and_how_many_O_each_has)": "In at 2.20 Å (6 O), In at 2.23 Å (6 O), In at 2.26 Å (6 O)", "Bader_charge_e": -0.76}], "from_the_chosen_site_Å": 3.17, "film's_change": {"furthest_move": "O by 0.61 Å", "move_over_0.5_Å": "1 O", "bonds_made": "1 In–O"}, "atoms_within_3.5_Å_xyz": "O -0.44 -0.25 0.54; O 0.44 0.25 -0.54; In -2.32 -0.06 -0.48; In 2.03 1.08 0.78; In -0.05 2.11 -1.61; In 1.60 -1.02 -2.00; O 0.54 2.71 0.57; In -0.83 -2.56 1.09; O -2.00 2.04 -0.52; O 2.80 -0.96 -0.23; O -0.36 -1.97 -2.23; O 1.68 -0.02 2.50; O -1.57 -1.25 2.52; O 0.56 0.68 -3.12; O -2.43 -2.16 -0.29; O 0.84 -3.23 0.00; In -0.13 -0.02 3.45; In -1.41 2.85 1.36", "its_own_atoms'_wavenumbers_cm⁻¹": [842, 489, 433, 354, 300, 255], "formation_energy_eV": {"r²SCAN": 0.91, "HSE06": 0.99, "DD-PBE0": 0.99, "HISS": 0.8, "HSE06, relaxed": 0.99}, "to_add_for_a_free_energy_eV": {"against": "0.2 bar of O₂"}}, {"charge": "−1", "starting_structures": "26, of which 23 trapped their charge on other atoms", "its_anions": [{"atom": "O", "its_metals_(and_how_many_O_each_has)": "In at 2.16 Å (5 O), In at 2.29 Å (7 O), In at 2.32 Å (6 O)", "Bader_charge_e": -0.97, "spin": 0.53}], "atoms_with_at_least_0.1_of_the_hole's_spin": [{"atom": "O", "its_metals_(and_how_many_O_each_has)": "In at 2.16 Å (5 O), In at 2.29 Å (7 O), In at 2.32 Å (6 O)", "Bader_charge_e": -0.97, "spin": 0.53, "is_the_defect's_own_atom": true}, {"atom": "O", "its_metals_(and_how_many_O_each_has)": "In at 2.10 Å (6 O), In at 2.15 Å (6 O), In at 2.23 Å (7 O)", "Bader_charge_e": -1.09, "spin": 0.36, "from_the_first_Å": 2.26, "is_the_defect's_own_atom": false}], "from_the_chosen_site_Å": 6.01, "film's_change": {"furthest_move": "O by 1.00 Å", "move_over_0.5_Å": "5 O and 1 In", "bonds_broken": "4 In–O", "bonds_made": "5 In–O"}, "atoms_within_3.5_Å_xyz": "O 0.00 0.00 0.00; In -0.21 2.14 -0.22; O 1.53 -0.04 -1.66; In 2.11 -0.81 0.35; In -2.12 -0.57 -0.75; O -1.91 1.53 -1.10; O -1.92 -1.58 1.11; O 1.34 -0.11 2.37; In -0.66 -0.81 2.59; O 1.17 -2.73 -0.32; O 3.07 1.19 0.54; O 0.14 2.86 1.75", "formation_energy_eV": {"r²SCAN": 0.77, "HSE06": 1.12, "DD-PBE0": 0.83, "HISS": 0.73, "HSE06, relaxed": 1.08}, "of_which_the_images'_correction_in_r²SCAN_eV": 0.06, "the_hole_as_it_relaxed_in_HSE06_directly,_with_that_method's_lengths_and_spins": {"its_anions": [{"atom": "O", "its_metals_(and_how_many_O_each_has)": "In at 2.15 Å (5 O), In at 2.26 Å (7 O), In at 2.34 Å (6 O)", "spin": 0.6}], "atoms_with_at_least_0.1_of_the_hole's_spin": [{"atom": "O", "its_metals_(and_how_many_O_each_has)": "In at 2.15 Å (5 O), In at 2.26 Å (7 O), In at 2.34 Å (6 O)", "spin": 0.6, "is_the_defect's_own_atom": true}, {"atom": "O", "its_metals_(and_how_many_O_each_has)": "In at 2.08 Å (6 O), In at 2.13 Å (6 O), In at 2.23 Å (7 O)", "spin": 0.33, "from_the_first_Å": 2.2, "is_the_defect's_own_atom": false}], "from_the_chosen_site_Å": 5.9, "from_the_other_charges'_forms_Å": {"0": 7.5, "−2": 3.6}, "film's_change": {"furthest_move": "O by 1.05 Å", "move_over_0.5_Å": "4 O and 1 In", "bonds_broken": "5 In–O", "bonds_made": "5 In–O"}, "formation_energy_eV": {"HSE06, relaxed": 1.08}}}, {"charge": "−2", "starting_structures": "48", "it_is": "an oxide ion", "its_anions": [{"atom": "O", "its_metals_(and_how_many_O_each_has)": "In at 2.11 Å (5 O), In at 2.20 Å (6 O), In at 2.43 Å (6 O), In at 2.43 Å (6 O)", "Bader_charge_e": -1.31}], "from_the_chosen_site_Å": 7.23, "film's_change": {"furthest_move": "O by 1.61 Å", "move_over_0.5_Å": "10 O and 5 In", "bonds_broken": "9 In–O", "bonds_made": "11 In–O"}, "atoms_within_3.5_Å_xyz": "O 0.00 0.00 0.00; In 1.68 -1.02 0.77; In -2.03 -0.86 -0.01; In -0.34 1.12 -2.12; In -0.10 1.28 2.07; O -2.26 0.81 -1.35; O -1.98 0.03 1.96; O 0.72 -2.62 1.57; O 1.36 2.54 1.24; O 3.15 0.29 0.20; O 1.67 -0.06 2.74; O 1.73 1.35 -2.39; O -1.48 -2.69 -1.15; O -0.58 3.01 -1.25; In 2.63 2.16 -0.48", "its_own_atoms'_wavenumbers_cm⁻¹": [524, 344, 247], "formation_energy_eV": {"r²SCAN": -0.34, "HSE06": 0.03, "DD-PBE0": -0.55, "HISS": -0.57, "HSE06, relaxed": -0.1}, "of_which_the_images'_correction_in_r²SCAN_eV": 0.24, "to_add_for_a_free_energy_eV": {"against": "0.2 bar of O₂"}}], "between_the_charges'_forms_in_r²SCAN_Å": {"0 and −1": 7.6, "0 and −2": 6.7, "−1 and −2": 3.6}, "levels_from_the_conduction_edge_eV": {"(0/−2)": {"r²SCAN": -0.62, "HSE06": -0.48, "DD-PBE0": -0.77, "HISS": -0.69, "HSE06, relaxed": -0.55}, "(0/−1)": {"r²SCAN": -0.14, "HSE06": 0.12, "DD-PBE0": -0.16, "HISS": -0.07, "HSE06, relaxed": 0.09}, "(−1/−2)": {"r²SCAN": -1.1, "HSE06": -1.09, "DD-PBE0": -1.38, "HISS": -1.31, "HSE06, relaxed": -1.18}}, "those_levels_over_the_valence_edge_eV": {"(0/−2)": {"r²SCAN": 0.33, "HSE06": 1.43, "DD-PBE0": 1.76, "HISS": 2.17, "HSE06, relaxed": 1.47}, "(0/−1)": {"r²SCAN": 0.81, "HSE06": 2.04, "DD-PBE0": 2.37, "HISS": 2.79, "HSE06, relaxed": 2.1}, "(−1/−2)": {"r²SCAN": -0.15, "HSE06": 0.83, "DD-PBE0": 1.15, "HISS": 1.55, "HSE06, relaxed": 0.83}}, "correlation_energy_U,_the_second_electron's_level_less_the_first's_eV": {"r²SCAN": -0.96, "HSE06": -1.22, "DD-PBE0": -1.22, "HISS": -1.24, "HSE06, relaxed": -1.26}, "stablest_of_these_charges_at_the_conduction_edge,_before_any_hop": {"r²SCAN": "−2", "HSE06": "−2", "DD-PBE0": "−2", "HISS": "−2", "HSE06, relaxed": "−2"}, "those_methods_agree_on_it": true, "notes": ["At charge −2, this is the form into which it settled while its hops were searched, 0.41 eV under the first search's lowest in r²SCAN.", "At charge −2, the film doesn't go back once the defect is undone, but in r²SCAN stays 0.17 eV over where it began.", "At charge −1, r²SCAN's search also reached a form that is 0.61 eV lower, but isn't counted, as it traps its charge on other atoms.", "In r²SCAN the level (−1/−2) is under the valence edge, so that charge's holes would rather be in the band."], "note_on_the_runs": "A run of rough relaxations has up to four, with the time of all and the steps of the longest.", "run_times": ["rough r²SCAN relaxations of a search, in our DFT code, 65 runs (180 to 181 atoms): 127 to 1,725 s each on 4 vCPUs (AMD EPYC, AMD EPYC 9755, Intel Xeon).", "relaxations with a learned potential, and not DFT, 2 runs (181 atoms): 7 to 8 s each on one shared H100.", "r²SCAN relaxation and single point, in our DFT code, 6 runs (180 to 181 atoms): 310 to 532 s each on 8 vCPUs (AMD EPYC 9755, Intel Xeon).", "single points in HSE06, DD-PBE0, HISS, with the search for lower states, in our DFT code, 4 runs (181 atoms): 43 to 163 s each on one H100.", "HSE06 relaxation and single point, in our DFT code, 6 runs (181 atoms): 25 to 79 s each on one H100.", "r²SCAN force constants by finite differences, in our DFT code, 4 runs (180 to 181 atoms): 289 to 515 s each on 8 vCPUs (AMD EPYC, Intel Xeon).", "the molecule O₂ in each method, in our DFT code (2 atoms): 53 s on one H200.", "single points in HSE06, DD-PBE0, HISS, with the search for lower states, in our DFT code (181 atoms): 4,945 s on 16 vCPUs (AMD EPYC).", "HSE06 relaxation and single point, in our DFT code, 2 runs (181 atoms): 2,558 to 5,441 s each on 16 vCPUs (AMD EPYC, Intel Xeon 6975P-C).", "rough r²SCAN relaxations of a search, in our DFT code (180 atoms): 66 s on 8 vCPUs (AMD EPYC).", "r²SCAN relaxation and single point, in our DFT code (180 atoms): 14 s on one H200.", "single points in HSE06, DD-PBE0, HISS, with the search for lower states, in our DFT code (180 atoms): 48 s on one H200.", "HSE06 relaxation and single point, in our DFT code (180 atoms): 25 s on one H200.", "single points in r²SCAN, HSE06, DD-PBE0, HISS, with the search for lower states, in our DFT code (180 atoms): 130 s on one H200.", "single points in HSE06, with the search for lower states, in our DFT code (180 atoms): 45 s on one H200."]}